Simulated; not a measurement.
{"formula": "SrRhSbO6", "space_group": "P312", "property": "relaxed structure and formation energy", "method": {"name": "r²SCAN", "program": "dft", "known_error": "On oxides and halides in our tests, it missed measured formation enthalpies by 0.07 eV per atom and volumes by 1% on average. Its competing phases and elements may have used one too. Put on one zero, their energies agreed within 0.13 meV per atom in nine of ten, but about one magnetic run in fifty ended in another state."}, "notes": ["A learned potential took the relaxation's first steps, and DFT finished it. No distortion of lower symmetry was looked for, except any that an order of spins or orbitals brings, so the crystal may be unstable against one.", "The values with spin–orbit coupling rest on a further run, with no atom moved and the spins started along c. All the others leave it out.", "The hull is built from a list of measured and predicted phases of these elements, in the same method. Most of those were relaxed by a learned potential and then loosely by DFT, which in a few left the potential's cell as it was.", "In our tests the cohesive energies of 22 transition metals missed by 0.4 eV per atom on average, and a compound carries its elements' errors in proportion.", "The formation energy is relative to fcc Sr (ferromagnetic in r²SCAN, unlike the real metal; the moments lower that metal by about 8 meV per Sr atom), fcc Rh, rhombohedral Sb and O₂ molecules.", "Our list of phases has no other structure of this formula, so none was compared.", "Its gap is called direct or indirect in the zone of the magnetic cell, which is twice as large as the crystal's primitive cell and folds its bands.", "Its two gaps alone don't show whether spin–orbit coupling has inverted the bands.", "The magnetic orders were compared without spin–orbit coupling, which is strong on Rh, and can change which is lowest.", "r²SCAN can choose the wrong magnetic order, or give one to a crystal that really has none."], "caution": "Some of these results are doubtful; see the notes after them.", "values": {"formation_energy_eV_per_atom": -1.665, "energy_above_hull_meV_per_atom": 82, "cohesive_energy_eV_per_atom": 4.65, "band_gap_eV": 0.18, "gap_is_direct": true, "least_direct_gap_eV": 0.18, "density_g_per_cm3": 5.3, "volume_Å3_per_atom": 14.21, "magnetic_order": "antiferromagnetic", "kind_of_order_is_decided_in_this_method": true, "net_moment_μB_per_formula_unit": 0.0, "formation_energy_with_spin_orbit_eV_per_atom": -1.662, "band_gap_with_spin_orbit_eV": 0.09, "dimensions_of_bonding": 3, "is_polar": false, "nearest_neighbours_Å": {"Rh–O": 1.96, "Sb–O": 1.99, "Sr–O": 2.54}, "neighbours": {"Sr": "6 O at 2.54 Å [SrO₆ octahedron, angles 85 to 96°]", "Rh": "6 O at 1.96 Å [RhO₆ octahedron, angles 81 to 97°]", "Sb": "6 O at 1.99 Å [SbO₆ octahedron, angles 79 to 97°]", "O": "1 Rh at 1.96 Å, 1 Sb at 1.99 Å (Rh–O–Sb 100°) and 1 Sr at 2.54 Å"}, "shortest_distances_of_other_pairs_Å": {"Rh–Sb": 3.02}, "lowest_mixture_of_other_formulas": [{"formula": "Sr2Sb2O7", "space_group": "Imma", "share_of_atoms": 0.611, "formation_energy_eV_per_atom": -2.335, "structure_is_from": "the Materials Project"}, {"formula": "RhO2", "space_group": "P4_2/mnm", "share_of_atoms": 0.333, "formation_energy_eV_per_atom": -0.956, "structure_is_from": "the Materials Project"}, {"formula": "O2", "space_group": "C2/m", "share_of_atoms": 0.056, "formation_energy_eV_per_atom": -0.028, "structure_is_from": "the Materials Project"}], "energy_above_that_mixture_meV_per_atom": 82}, "structure": {"cell": {"a": 5.234, "c": 5.391}, "sites": [["Sr", "1a", 0, 0, 0], ["Rh", "1d", "1/3", "2/3", 0.5], ["Sb", "1f", "2/3", "1/3", 0.5], ["O", "6l", 0.0049, 0.3805, 0.2962]], "relaxed_in": "r²SCAN", "before_relaxation": {"source": "a calculated one from the Alexandria database", "space_group": "P312", "cell": {"a": 5.308, "c": 5.443}, "sites": [["Sr", "1a", 0, 0, 0], ["Rh", "1d", "1/3", "2/3", 0.5], ["Sb", "1f", "2/3", "1/3", 0.5], ["O", "6l", 0.0045, 0.3758, 0.2967]]}}, "notes_on_the_results": {"notes": ["Through its 6 O, Sr shares corners with 6 Rh and 6 Sb. Through its 6 O, Rh shares edges with 3 Sb, and corners with 6 Sr. Through its 6 O, Sb shares edges with 3 Rh, and corners with 6 Sr.", "Without a U, the gap in r²SCAN of a compound with moments on an open d shell can be several times too narrow."]}, "run_times": {"relaxation_and_ground_state": ["The learned potential PET-MAD, first guess at the structure, which DFT may not use (9 atoms): 16 s on 4 vCPUs (AMD EPYC).", "r²SCAN single point, 6 runs (9 atoms): from 11 s (294 k-points, light settings) to 20 s (392 k-points, spin-polarised, light settings) on 4 vCPUs (AMD EPYC), summing to 1.7 min.", "r²SCAN single point, 8 runs (spin-polarised): from 11 s (18 atoms, 147 k-points, light settings) to 32 s (36 atoms, 72 k-points, light settings) on 16 vCPUs (AMD EPYC), summing to 2.8 min.", "r²SCAN relaxation (9 atoms, 7×7×7 k-mesh, spin-polarised, 6 steps): 18 s on 16 vCPUs (AMD EPYC).", "r²SCAN single point with band energies, 3 runs (18 atoms, 500 k-points, spin-polarised): from 26 s (bands at 26 k-points) to 41 s (bands at 69 k-points) on 16 vCPUs (AMD EPYC), summing to 93 s.", "r²SCAN single point with band energies (18 atoms, 75 k-points, bands at 10 k-points, spin-polarised): 30 s on 4 vCPUs (AMD EPYC).", "r²SCAN+SOC single point with band energies, 2 runs (18 atoms, 75 k-points): 55 s (bands at 10 k-points) and 3.4 min (with a search for the band edges over many further k-points) on 16 vCPUs (AMD EPYC).", "Together these used 2.6 vCPU-hours."]}}